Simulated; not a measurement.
{"formula": "V5O12", "space_group": "P2_1/c", "property": "orbital make-up of the electronic states", "method": {"name": "r²SCAN+U (U = 1 eV on V), with Löwdin's projections of the states", "program": "our DFT code", "known_error": "In our tests on eleven compounds of Cr to Ni, VASP's U, which acts on other orbitals than our DFT code's, gave the d states 1 to 9 points more of the valence edge, in one made the lowest empty state another band's, and moved the d states' centre up by up to 0.4 eV and the anion's p down by up to 0.6 in the five where those were compared, while another choice of orbitals often changes a share by 10 to 60% of itself."}, "notes": ["Our DFT code projects the states on free atoms' orbitals, made orthogonal by Löwdin's method, and our own script averages over energy, so counts and shares are approximate.", "A shell's centre is the mean energy of the middle 80% of its filled states, over all its element's atoms, and its marks are the means around their 10% and 90% points. Its count includes its share of the bonds, so a formally empty shell has one too.", "What a shell has below the lowest energy that is counted, as in the 2s bands of N, O and F, is left out, so its count can be short.", "Energies are from the valence-band top, and states are counted down to −12 eV. A shell may have gaps between its marks, so its centre is a mean and needn't be a level. Weight in a distant band can pull a mark far out, and the centre too.", "The U lowers the filled states of the shell that it acts on and raises the empty ones, so these figures depend on its size.", "The shares of the highest filled and the lowest empty state are means over any states that are degenerate with them. Those within 0.3 eV can differ, since a flatter band nearby can outweigh that state.", "The rest of the states lies in shells that aren't named, such as most elements' outer s, or in no orbital, as between the atoms. Most metals' empty p shells aren't projected on, so their neighbours' counts and shares take in part of that weight.", "The remaining notes are on the crystal's structure and ground state.", "r²SCAN+U can choose the wrong magnetic order, or give one to a crystal that really has none.", "A U can give moments to a compound with one d electron that really has none, as it does the metal SrVO₃, and VO₂, whose ions really pair."], "caution": "The crystal's structure or ground state is in some doubt; see the notes after the results.", "structure": {"cell": {"a": 8.919, "b": 8.957, "c": 15.287, "beta": 124.99}, "sites": [["V", "4e", 0.0394, 0.1192, 0.1414], ["V", "4e", 0.1311, 0.5316, 0.8751], ["V", "4e", 0.242, 0.6226, 0.1395], ["V", "4e", 0.3861, 0.5238, 0.6297], ["V", "4e", 0.4764, 0.2485, 0.9978], ["O", "4e", 0.0321, 0.2, 0.6677], ["O", "4e", 0.0696, 0.4932, 0.7459], ["O", "4e", 0.0613, 0.5949, 0.1441], ["O", "4e", 0.1953, 0.5713, 0.022], ["O", "4e", 0.1511, 0.5737, 0.4713], ["O", "4e", 0.2283, 0.0919, 0.1349], ["O", "4e", 0.3015, 0.1299, 0.4397], ["O", "4e", 0.302, 0.6935, 0.6648], ["O", "4e", 0.3253, 0.666, 0.9104], ["O", "4e", 0.4273, 0.5071, 0.2415], ["O", "4e", 0.4346, 0.11, 0.0642], ["O", "4e", 0.4947, 0.1713, 0.9033]], "relaxed_in": "r²SCAN+U (U = 1 eV on V)", "starting_structure": "a calculated one from the Materials Project"}, "values": {"filled_shells": {"V 3d": {"electrons_per_atom": 2.9, "centre_eV": -4.57, "lower_mark_eV": -6.1, "upper_mark_eV": -2.1}, "O 2p": {"electrons_per_atom": 4.7, "centre_eV": -3.68, "lower_mark_eV": -5.7, "upper_mark_eV": -1.8}}, "shares_within_0.3_eV_of_the_valence_band_top_percent": {"V 3d": 72, "O 2p": 26, "the rest": 2}, "shares_within_0.3_eV_of_the_conduction_band_bottom_percent": {"V 3d": 80, "O 2p": 18, "the rest": 2}, "shares_of_the_highest_filled_state_percent": {"V 3d": 67, "O 2p": 31, "the rest": 2}, "shares_of_the_lowest_empty_state_percent": {"V 3d": 84, "O 2p": 15, "the rest": 1}, "other_spins_edge_below_the_valence_band_top_eV": 1.29, "other_spins_edge_above_the_conduction_band_bottom_eV": 0.09, "top_and_bottom_have_opposite_spins": false}, "ground_state": {"method": "r²SCAN+U", "program": "our DFT code", "energy_above_hull_meV_per_atom": 28, "magnetic_order": "ferromagnetic", "kind_of_order_is_decided_in_this_method": false}, "notes_on_the_results": {"notes": ["The remaining notes are on the crystal's structure and ground state.", "The magnetic order is undecided, since the lowest states are too close to rank with confidence.", "The electrons with a U may settle in several states, and this is the lowest that a search found in this cell."]}, "run_times": {"this_property": ["Our DFT code, r²SCAN+U single point with density of states (68 atoms, 48 k-points, 245-point k-mesh for the density of states, spin-polarised): 19 min on 16 vCPUs (AMD EPYC)."]}}